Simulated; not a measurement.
{"series": "Wet etching by HF, with 3 further water molecules: Si(OH)–OSiH₃, with OSiH₃ or NHSiH₃ on the centre", "what_changes": "the number of NHSiH₃ groups on the centre", "about": "These values are gathered from the members' own records, and the series may have further members that aren't given here. A pair of members is compared in the methods that have both. The methods disagree on it if two put it in opposite orders, each by more than any stated margin, and it's otherwise too close to tell if one is within that margin. Signs are counted likewise. A percentage is null where the mean size is within the margin. Agreement between methods doesn't show that they're right.", "quantities": [{"quantity": "the free-energy barrier at 25 °C, in kJ/mol, as the largest rise from the separate reactants, their complex or an intermediate", "methods_and_checks": ["Each cluster is a free molecule, whose name gives the bond that breaks after a dash, or as atoms 1 and 2 of its SMILES, and one step's rate isn't a film's etch rate. The functionals' values are def2-TZVPD single points by PySCF 2.15.1, in SMD water unless another continuum is named, on B3LYP-D4's structures, which a learned potential proposed, and with B3LYP-D4's vibrations. Any CCSD(T) is Psi4 1.11's DLPNO, with MP2's correction to the basis limit and ωB97M-V's solvation. The separate reactants are the cluster alone, and the etchant with its waters, each at 1 mol/L but for water, which is pure. Every method's barrier is along the path whose top is the lowest found by ωB97M-V, though it may start from a minimum beside that path, and every method's highest free energy is on that same path, which needn't be the lowest by the other methods. These calculations missed their check against measurements. ωB97M-V's barriers are 13 kJ/mol (17%) off on average for molecules in water, and order 49 of 53 clearly different pairs rightly, but its differences are about as far off as the measured ones are large. Against films' etch rates it's 27 kJ/mol (30%) off for Si, Ge and their compounds, and 44 (54%) too low for metals' oxides. It orders only 24 of 35 clear pairs of films rightly, and wrongly makes nitride faster than silica in dilute HF, and Ge slower than Si in H₂O₂."], "members": [{"member": "Si(OSiH₃)₂(OH)–OSiH₃", "note": "Associative.", "ωB97M-V": 58.8, "PBE0-D3(BJ)": 63.3, "r²SCAN-D4": 52.1, "LC-ωPBE-D3(BJ)": 62.5, "CCSD(T)": 72.9, "ωB97M-V in C-PCM": 67.3}, {"member": "Si(NHSiH₃)(OSiH₃)(OH)–OSiH₃", "note": "Associative. Its record lists a doubt.", "ωB97M-V": 55.3, "PBE0-D3(BJ)": 57.3, "r²SCAN-D4": 50.3, "LC-ωPBE-D3(BJ)": 56.9, "ωB97M-V in C-PCM": 65.3}, {"member": "Si(NHSiH₃)₂(OH)–OSiH₃", "note": "Associative.", "ωB97M-V": 52.7, "PBE0-D3(BJ)": 55.4, "r²SCAN-D4": 50.3, "LC-ωPBE-D3(BJ)": 55.0, "ωB97M-V in C-PCM": 61.4}], "agreement": {"margin": 4.0, "all methods": {"on_each_member's_sign": {"agree": 3, "disagree": 0}, "on_each_pair's_order": {"agree": 0, "disagree": 0, "too_close_to_tell": 3}}, "PBE0-D3(BJ) against ωB97M-V": {"on_each_member's_sign": {"agree": 3, "disagree": 0}, "on_each_pair's_order": {"agree": 1, "disagree": 0, "too_close_to_tell": 2}, "mean_difference": 3.07, "mean_absolute_difference_as_percent_of_the_mean_size": 5.5, "mean_absolute_difference_in_changes_between_members_as_percent_of_their_mean_size": 41.0}, "r²SCAN-D4 against ωB97M-V": {"on_each_member's_sign": {"agree": 3, "disagree": 0}, "on_each_pair's_order": {"agree": 0, "disagree": 0, "too_close_to_tell": 3}, "mean_difference": -4.7, "mean_absolute_difference_as_percent_of_the_mean_size": 8.5, "mean_absolute_difference_in_changes_between_members_as_percent_of_their_mean_size": 70.5}, "LC-ωPBE-D3(BJ) against ωB97M-V": {"on_each_member's_sign": {"agree": 3, "disagree": 0}, "on_each_pair's_order": {"agree": 1, "disagree": 0, "too_close_to_tell": 2}, "mean_difference": 2.53, "mean_absolute_difference_as_percent_of_the_mean_size": 4.6, "mean_absolute_difference_in_changes_between_members_as_percent_of_their_mean_size": 34.4}, "ωB97M-V in C-PCM against ωB97M-V": {"on_each_member's_sign": {"agree": 3, "disagree": 0}, "on_each_pair's_order": {"agree": 1, "disagree": 0, "too_close_to_tell": 2}, "mean_difference": 9.07, "mean_absolute_difference_as_percent_of_the_mean_size": 16.3, "mean_absolute_difference_in_changes_between_members_as_percent_of_their_mean_size": 24.6}}}, {"quantity": "the path's highest free energy above the separate reactants at 25 °C, in kJ/mol", "methods_and_checks": ["Each cluster is a free molecule, whose name gives the bond that breaks after a dash, or as atoms 1 and 2 of its SMILES, and one step's rate isn't a film's etch rate. The functionals' values are def2-TZVPD single points by PySCF 2.15.1, in SMD water unless another continuum is named, on B3LYP-D4's structures, which a learned potential proposed, and with B3LYP-D4's vibrations. Any CCSD(T) is Psi4 1.11's DLPNO, with MP2's correction to the basis limit and ωB97M-V's solvation. The separate reactants are the cluster alone, and the etchant with its waters, each at 1 mol/L but for water, which is pure. Every method's barrier is along the path whose top is the lowest found by ωB97M-V, though it may start from a minimum beside that path, and every method's highest free energy is on that same path, which needn't be the lowest by the other methods. These calculations missed their check against measurements. ωB97M-V's barriers are 13 kJ/mol (17%) off on average for molecules in water, and order 49 of 53 clearly different pairs rightly, but its differences are about as far off as the measured ones are large. Against films' etch rates it's 27 kJ/mol (30%) off for Si, Ge and their compounds, and 44 (54%) too low for metals' oxides. It orders only 24 of 35 clear pairs of films rightly, and wrongly makes nitride faster than silica in dilute HF, and Ge slower than Si in H₂O₂."], "members": [{"member": "Si(OSiH₃)₂(OH)–OSiH₃", "ωB97M-V": 58.8, "PBE0-D3(BJ)": 63.3, "r²SCAN-D4": 52.1, "LC-ωPBE-D3(BJ)": 62.5, "CCSD(T)": 72.9, "ωB97M-V in C-PCM": 67.3}, {"member": "Si(NHSiH₃)(OSiH₃)(OH)–OSiH₃", "ωB97M-V": 55.3, "PBE0-D3(BJ)": 57.3, "r²SCAN-D4": 50.3, "LC-ωPBE-D3(BJ)": 56.9, "ωB97M-V in C-PCM": 65.3}, {"member": "Si(NHSiH₃)₂(OH)–OSiH₃", "ωB97M-V": 52.7, "PBE0-D3(BJ)": 55.4, "r²SCAN-D4": 46.2, "LC-ωPBE-D3(BJ)": 55.0, "ωB97M-V in C-PCM": 61.4}], "agreement": {"margin": 4.0, "all methods": {"on_each_member's_sign": {"agree": 3, "disagree": 0}, "on_each_pair's_order": {"agree": 1, "disagree": 0, "too_close_to_tell": 2}}, "PBE0-D3(BJ) against ωB97M-V": {"on_each_member's_sign": {"agree": 3, "disagree": 0}, "on_each_pair's_order": {"agree": 1, "disagree": 0, "too_close_to_tell": 2}, "mean_difference": 3.07, "mean_absolute_difference_as_percent_of_the_mean_size": 5.5, "mean_absolute_difference_in_changes_between_members_as_percent_of_their_mean_size": 41.0}, "r²SCAN-D4 against ωB97M-V": {"on_each_member's_sign": {"agree": 3, "disagree": 0}, "on_each_pair's_order": {"agree": 1, "disagree": 0, "too_close_to_tell": 2}, "mean_difference": -6.07, "mean_absolute_difference_as_percent_of_the_mean_size": 10.9, "mean_absolute_difference_in_changes_between_members_as_percent_of_their_mean_size": 27.9}, "LC-ωPBE-D3(BJ) against ωB97M-V": {"on_each_member's_sign": {"agree": 3, "disagree": 0}, "on_each_pair's_order": {"agree": 1, "disagree": 0, "too_close_to_tell": 2}, "mean_difference": 2.53, "mean_absolute_difference_as_percent_of_the_mean_size": 4.6, "mean_absolute_difference_in_changes_between_members_as_percent_of_their_mean_size": 34.4}, "ωB97M-V in C-PCM against ωB97M-V": {"on_each_member's_sign": {"agree": 3, "disagree": 0}, "on_each_pair's_order": {"agree": 1, "disagree": 0, "too_close_to_tell": 2}, "mean_difference": 9.07, "mean_absolute_difference_as_percent_of_the_mean_size": 16.3, "mean_absolute_difference_in_changes_between_members_as_percent_of_their_mean_size": 24.6}}}, {"quantity": "the free energy of the whole reaction with the neutral reagent, between separate molecules with no explicit water at 25 °C, in kJ/mol", "methods_and_checks": ["Each cluster is a free molecule, whose name gives the bond that breaks after a dash, or as atoms 1 and 2 of its SMILES, and one step's rate isn't a film's etch rate. The functionals' values are def2-TZVPD single points by PySCF 2.15.1, in SMD water unless another continuum is named, on B3LYP-D4's structures, which a learned potential proposed, and with B3LYP-D4's vibrations. Any CCSD(T) is Psi4 1.11's DLPNO, with MP2's correction to the basis limit and ωB97M-V's solvation. The separate reactants are the cluster alone, and the etchant with its waters, each at 1 mol/L but for water, which is pure.", "Against eight measured equilibria, ωB97M-V's net reactions are 28 kJ/mol (109%) too favourable for the four in which HF replaces a borate's OH, and 6 (47%) off on average for the rest.", "Against the NBS tables (Wagman et al., J. Phys. Chem. Ref. Data 11, Suppl. 2, 1982), ωB97M-V in SMD hydrates a lone HF 14 kJ/mol (43%) too weakly, and a water 4 kJ/mol (16%) too strongly, which by itself makes the side with HF too high."], "members": [{"member": "Si(OSiH₃)₂(OH)–OSiH₃", "ωB97M-V": -27.0, "PBE0-D3(BJ)": -24.5, "r²SCAN-D4": -29.9, "LC-ωPBE-D3(BJ)": -22.6, "CCSD(T)": -26.2, "ωB97M-V in C-PCM": -24.2}, {"member": "Si(NHSiH₃)(OSiH₃)(OH)–OSiH₃", "ωB97M-V": -29.4, "PBE0-D3(BJ)": -26.6, "r²SCAN-D4": -32.4, "LC-ωPBE-D3(BJ)": -24.4, "CCSD(T)": -28.7, "ωB97M-V in C-PCM": -26.9}, {"member": "Si(NHSiH₃)₂(OH)–OSiH₃", "ωB97M-V": -30.4, "PBE0-D3(BJ)": -27.5, "r²SCAN-D4": -33.0, "LC-ωPBE-D3(BJ)": -25.5, "CCSD(T)": -28.8, "ωB97M-V in C-PCM": -27.1}], "agreement": {"margin": 4.0, "all methods": {"on_each_member's_sign": {"agree": 3, "disagree": 0}, "on_each_pair's_order": {"agree": 0, "disagree": 0, "too_close_to_tell": 3}}, "PBE0-D3(BJ) against ωB97M-V": {"on_each_member's_sign": {"agree": 3, "disagree": 0}, "on_each_pair's_order": {"agree": 0, "disagree": 0, "too_close_to_tell": 3}, "mean_difference": 2.73, "mean_absolute_difference_as_percent_of_the_mean_size": 9.4, "mean_absolute_difference_in_changes_between_members_as_percent_of_their_mean_size": null}, "r²SCAN-D4 against ωB97M-V": {"on_each_member's_sign": {"agree": 3, "disagree": 0}, "on_each_pair's_order": {"agree": 0, "disagree": 0, "too_close_to_tell": 3}, "mean_difference": -2.83, "mean_absolute_difference_as_percent_of_the_mean_size": 9.8, "mean_absolute_difference_in_changes_between_members_as_percent_of_their_mean_size": null}, "LC-ωPBE-D3(BJ) against ωB97M-V": {"on_each_member's_sign": {"agree": 3, "disagree": 0}, "on_each_pair's_order": {"agree": 0, "disagree": 0, "too_close_to_tell": 3}, "mean_difference": 4.77, "mean_absolute_difference_as_percent_of_the_mean_size": 16.5, "mean_absolute_difference_in_changes_between_members_as_percent_of_their_mean_size": null}, "CCSD(T) against ωB97M-V": {"on_each_member's_sign": {"agree": 3, "disagree": 0}, "on_each_pair's_order": {"agree": 0, "disagree": 0, "too_close_to_tell": 3}, "mean_difference": 1.03, "mean_absolute_difference_as_percent_of_the_mean_size": 3.6, "mean_absolute_difference_in_changes_between_members_as_percent_of_their_mean_size": null}, "ωB97M-V in C-PCM against ωB97M-V": {"on_each_member's_sign": {"agree": 3, "disagree": 0}, "on_each_pair's_order": {"agree": 0, "disagree": 0, "too_close_to_tell": 3}, "mean_difference": 2.87, "mean_absolute_difference_as_percent_of_the_mean_size": 9.9, "mean_absolute_difference_in_changes_between_members_as_percent_of_their_mean_size": null}}}]}